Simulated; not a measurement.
{"formula": "WCo3", "space_group": "P-6m2", "property": "plasma frequency and Fermi velocity", "method": {"name": "r²SCAN", "program": "The DFT code and BoltzTraP2 26.3.1", "known_error": "In our tests on 28 metals, its plasma frequencies missed the measured ones by 13% in the median and were mostly too high, most of all in the magnets Fe and FeSn, at 1.7 and 2.6 times the measured."}, "notes": ["BoltzTraP2 interpolated the bands from 195 irreducible k-points. The sums over the Fermi surface are at 300 K, without spin–orbit coupling. The plasma frequency is Drude's, unscreened. All electrons are taken to have one mean free path λ, which isn't calculated. Correlations that make electrons heavier are left out.", "These are the figures of the magnetic order that is given, and can change much with that order.", "The remaining notes are on the crystal's structure and ground state.", "r²SCAN can give a metal moments that are too large, or that the real one lacks, and can choose the wrong order."], "structure": {"cell": {"a": 2.624, "c": 8.227}, "sites": [["W", "1a", 0, 0, 0], ["Co", "1b", 0, 0, 0.5], ["Co", "2h", "1/3", "2/3", 0.2674]], "relaxed_in": "r²SCAN", "starting_structure": "an ordered model of a disordered alloy, made by putting other elements into a structure from the Materials Project or the Crystallography Open Database and relaxing it with the learned potential PET-OMat"}, "values": {"plasma_frequency_eV": 4.79, "rms_fermi_velocity_1e5_m_per_s": 3.36, "resistivity_times_mean_free_path_1e-16_ohm_m2": 8.68, "lowest_plasma_frequency_eV": 1.92, "highest_plasma_frequency_eV": 5.71, "resistivity_times_mean_free_path_along_best_axis_1e-16_ohm_m2": 6.25, "resistivity_times_mean_free_path_along_worst_axis_1e-16_ohm_m2": 39.0}, "ground_state": {"method": "r²SCAN", "program": "dft", "energy_above_hull_meV_per_atom": 305, "magnetic_order": "antiferromagnetic"}, "notes_on_the_results": {"notes": ["The plasma frequency is 5.71 eV in the ab plane and 1.92 along c, with a root mean square of 4.79.", "The resistivity times λ is 6.25 × 10⁻¹⁶ Ω m² in the ab plane and 39.0 along c, with a harmonic mean of 8.68.", "The remaining notes are on the crystal's structure and ground state.", "Another structure of this formula, a measured one (COD 1524836) in space group P6_3/mmc, lies 217 meV per atom below the crystal."]}, "run_times": {"this_property": ["r²SCAN single point with band energies, 3 runs (8 atoms, 2,500 k-points, spin-polarised): from 28 s (bands at 74 k-points) to 39 s (bands at 320 k-points) on 16 vCPUs (AMD EPYC), summing to 1.7 min.", "BoltzTraP2, band interpolation and Boltzmann transport, 2 runs (8 atoms, 24 bands): 9 s (74 irreducible k-points) and 13 s (195 irreducible k-points) on 4 vCPUs (AMD EPYC).", "Together these used 28 vCPU-minutes."]}}